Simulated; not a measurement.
{"step": "Hf(MeCp)2(NH3)* → Hf(MeCp)2* + NH3*", "abbreviations": {"MeCp": "methylcyclopentadienyl, C6H7"}, "face": "HfN(100)", "about": "Part of a network of reactions for the thermal atomic layer deposition of HfN on itself. The slab was cut from the crystal at rev-vdW-DF2's lattice (a = 4.529 Å), and is 6.9 Å thick, with its lowest 50% of atoms held and Hf and N outermost. In rev-vdW-DF2 it had the lowest surface energy of 6 endings with the film's own formula, of 6 low-index faces that aren't polar, each in its smallest cell. In rev-vdW-DF2's tests of this slab with Cl, CO and an adatom, a finer k-mesh than the energies' moved an energy of adsorption by up to 0.02 eV (1.1%), a wider cell (where the site was the same) by 0.01 eV (0.6%), and more held layers by 0.07 eV (3.0%), where the percentages are of those energies' mean size. Its low work function can bring the program's warning of density in the vacuum, but 7.5 Å more vacuum moved the energies of NH₃, NH₂ and Br by at most 0.001 eV (0.1% of their binding). Vibrations are taken on a rigid slab, so by the reduced mass the stretch of a bond to one of its N, other than H's, can be a quarter or more too low.", "method": "Plane-wave PAW DFT in our DFT code. rev-vdW-DF2 made the structures and vibrations, from starts that learned potentials proposed, and r²SCAN+rVV10, optB88-vdW and RPBE are single points on those structures. optB88-vdW is close kin to rev-vdW-DF2, so their agreement shows little, and RPBE has no dispersion, so it binds large fragments too weakly. A star marks what is adsorbed. Each fragment is alone in its cell on a clean face, where a film that grows is crowded and rough. Energies are electronic, with no zero-point energy unless they say so. The slab is Hf60N60, with its lowest 60 atoms held, in a cell of 1.54 nm² by 27.5 Å, with a dipole correction. Its k-mesh is 2×2 shifted for structures and 3×3 shifted for energies, which are extrapolated from a Gaussian smearing of 0.2 eV. Each energy had a search for lower electronic states. rev-vdW-DF2's also tested for a magnet, and the other methods have spin only where it found one. Wavenumbers are with the slab held still, so by the reduced mass the stretch of a bond to one of its atoms is too low, by up to about half where that atom is much the lighter. Reactants and products are each at their lowest found, and apart, from runs that aren't among those timed here. Atoms count as bonded within 1.22 times the sum of their covalent radii plus 0.1 Å, and hollows of different stacking aren't told apart.", "search": "The learned potential PET-MAD began 18 scans and 40 guesses with the bonds half made, and refined the lowest, which it also tried at 24 other places. Another learned potential climbed from 32 copies of the lowest tops. DFT tried 2 of the lowest paths, and a lower one may exist. Moves between sites and conformers are taken to be faster than the step. One calculator jumped between all these structures, which is the likely cause of any warning on its trajectory's energy.", "known_errors": ["Against 15 barriers of small molecules on Ru, Rh, Ir and NiAl, derived from measurements (three are those of functionals that match molecular beams, one of them RPBE), the mean absolute error was 0.41 eV (46% of the mean size) in rev-vdW-DF2, 0.50 (55%) in r²SCAN+rVV10, 0.35 (39%) in optB88-vdW and 0.16 (18%) in RPBE. On average rev-vdW-DF2 put the 7 from the gas 0.56 eV (77%) too low, the 5 splittings on the surface 0.29 eV (31%) too low and the 3 recombinations 0.28 eV (22%) too high. In rev-vdW-DF2, 29 differences between them of over 0.2 eV (0.87 on average) were 58% off, and 86% had the right sign. So rev-vdW-DF2 missed our pass mark (0.2 eV and 25%, with differences under 50% off and 85% right in sign). RPBE met it. Trends between faces are barely tested. No measured case had a halogen, a precursor or a large ligand, or was on Mo or a silicide.", "In all 26 whole reactions that were checked against tabulated enthalpies (of metal halides, carbonyls and RuO₄), all four methods put the way from the gaseous precursor to the film too far uphill, by a mean 1.6 to 1.9 eV a molecule (47% to 57% of the mean size). Their spread doesn't show this error, and how it's shared among the steps is unknown.", "A random 162 steps were searched again on PET-MAD alone, about three times as hard and from another seed. In rev-vdW-DF2 its top was over 0.1 eV lower (about 14% of a typical barrier) in 24, and that much higher in 11. Only 10 of the lower ones were converged saddles that lead to the products, and those were at most 0.5 eV lower.", "As a test of the program alone, VASP made r²SCAN+rVV10 single points on the same structures for 1099 steps of smaller fragments without spin. Its barriers differed from our DFT code's by a mean 0.004 eV (0.6% of their mean size), and by at most 0.03."], "outcome": "On the lowest proposed path DFT found no saddle, and its start relaxed straight to the products. The top is no stationary point: DFT relaxed it with its reacting coordinates held where PET-MAD's path was highest, and with springs on any other bond within the adsorbate that was about to part.", "top_above_the_reactants_eV": {"r²SCAN+rVV10": 0.15, "optB88-vdW": 0.09, "RPBE": -0.03}, "reaction_energy_eV": {"r²SCAN+rVV10": -1.07, "optB88-vdW": -1.12, "RPBE": -1.51, "signs": "agree"}, "rates": {"about": "By transition-state theory, at kT/h over the highest in free energy of the top and the two sides, with no tunnelling, diffusion or count of equivalent paths. Where two fragments meet, a constant is per site, and is to be multiplied by both coverages. The adsorbate's atoms vibrate harmonically on a rigid slab, with imaginary modes and those under 50 cm⁻¹ raised to that, which understates the entropy of what is loosely bound.", "°C": [200, 300, 400], "forward": {"rev-vdW-DF2_zero_point_change_to_the_top_eV": 0.04, "rev-vdW-DF2_prefactor_over_the_top_at_300_°C_per_s": "1.1e+13", "log10_rate_constant_per_s": {"rev-vdW-DF2": [11.9, 12.1, 12.2], "r²SCAN+rVV10": [11.0, 11.3, 11.6], "optB88-vdW": [11.6, 11.9, 12.1], "RPBE": [12.9, 12.9, 13.0], "range": [1.9, 1.6, 1.4], "range_without_RPBE": [0.9, 0.8, 0.6]}}, "backward": {"rev-vdW-DF2_zero_point_change_to_the_top_eV": -0.05, "rev-vdW-DF2_prefactor_over_the_top_at_300_°C_per_s": "2.2e+11", "log10_rate_constant_per_s": {"rev-vdW-DF2": [-0.6, 1.5, 2.9], "r²SCAN+rVV10": [-1.0, 2.6], "optB88-vdW": [-0.9, 1.2, 2.7], "RPBE": [-3.8, -1.2, 0.7], "range_without_RPBE": [0.4, 0.4, 0.3]}}}, "in_rev-vdW-DF2": {"apart": {"Hf(MeCp)2(NH3)*": "Hf to 4 Hf and 1 N; C to 1 Hf (×2); H to 1 Hf; C to 2 Hf", "Hf(MeCp)2*": "Hf to 4 Hf and 1 N; C to 1 Hf (×2); H to 1 Hf (×2)", "NH3*": "N to 1 Hf"}, "along_the_path": {"top": {"eV_against_the_top_on_the_structures_mesh": 0.0, "parting_Hf1–N28_Å": 2.38, "bonded": "Hf to 4 Hf and 1 N; C to 1 Hf (×3); H to 1 Hf; N to 1 Hf"}, "after": {"eV_against_the_top_on_the_structures_mesh": -0.65, "parting_Hf1–N28_Å": 3.4, "bonded": "Hf to 4 Hf and 1 N; C to 1 Hf (×2); H to 1 Hf (×2); N to 1 Hf"}}, "at_the_top": {"bonds_to_the_slab_Å": {"Hf1–N(s)": [2.35], "Hf1–Hf(s)": [3.35, 3.43, 3.45, 3.52], "C7–Hf(s)": [2.71], "H8–Hf(s)": [2.28], "C22–Hf(s)": [2.55], "C24–Hf(s)": [2.74], "N28–Hf(s)": [2.77]}, "own_bonds_Å": {"Hf1–C6": 2.65, "C2–C6": 1.5, "Hf1–C7": 2.61, "C6–C7": 1.43, "Hf1–C9": 2.56, "C7–C9": 1.42, "Hf1–C11": 2.53, "C9–C11": 1.42, "Hf1–C13": 2.6, "C6–C13": 1.41, "C11–C13": 1.42, "Hf1–C19": 2.7, "C15–C19": 1.5, "Hf1–C20": 2.37, "C19–C20": 1.42, "Hf1–C22": 2.25, "C20–C22": 1.49, "Hf1–C24": 2.29, "C22–C24": 1.54, "Hf1–C26": 2.57, "C19–C26": 1.4, "C24–C26": 1.46, "Hf1–N28": 2.38}, "bader_charge_e": -0.15, "bader_charges_e": {"Hf1": 1.87, "C2": 0.02, "C6": -0.11, "C7": -0.29, "C9": -0.17, "C11": -0.18, "C13": -0.12, "C15": 0.03, "C19": -0.05, "C20": -0.25, "C22": -0.47, "C24": -0.42, "C26": -0.14, "N28": -1.17}, "work_function_eV": {"clean": 2.87, "with_it": 2.38}, "d_band_centre_of_the_bonded_atoms_when_clean_eV": 1.44, "largest_move_of_a_slab_atom_Å": 0.14, "wavenumbers_cm-1": "39 53 58 75 83 101 107 123 130 154 158 168 177 180 186 215 240 247 258 283 314 318 337 354 391 493 505 559 587 593 618 623 627 679 719 741 763 796 799 834 839 852 873 905 933 940 946 982 988 1001 1011 1014 1029 1033 1050 1093 1144 1178 1206 1215 1231 1254 1342 1350 1356 1373 1375 1388 1426 1432 1441 1442 1478 1489 1547 1578 2833 2898 2914 2925 2933 2960 2980 3003 3015 3074 3097 3107 3119 3151 3168 3211 3374", "structure_Å": "Hf1 0.00 0.00 2.49; C2 1.26 -3.39 3.42; H3 0.98 -3.70 2.40; H4 0.46 -3.69 4.11; H5 2.17 -3.96 3.71; C6 1.53 -1.92 3.48; C7 2.33 -1.16 2.57; H8 3.01 -1.64 1.84; C9 2.48 0.16 3.08; H10 3.07 0.94 2.62; C11 1.75 0.23 4.30; H12 1.70 1.09 4.97; C13 1.20 -1.06 4.55; H14 0.63 -1.35 5.43; C15 -1.43 -0.02 6.10; H16 -0.57 0.64 6.33; H17 -1.26 -0.99 6.58; H18 -2.32 0.44 6.56; C19 -1.65 -0.15 4.62; C20 -1.78 0.95 3.73; H21 -1.93 1.98 4.04; C22 -2.20 0.44 2.39; H23 -3.18 0.79 2.02; C24 -2.01 -1.09 2.49; H25 -2.75 -1.75 2.01; C26 -1.70 -1.34 3.89; H27 -1.53 -2.33 4.32; N28 0.47 2.33 2.50; H29 -0.30 2.89 2.08; H30 1.34 2.85 2.25; H31 0.40 2.42 3.52; Hf(s) -1.99 1.20 -0.03; Hf(s) 1.17 2.00 -0.15; Hf(s) -1.18 -1.91 0.00; Hf(s) 1.96 -1.13 -0.12; N(s) 0.01 0.06 0.14"}}, "notes": ["Whatever has over nine atoms other than H is in a wider cell than the rest. Each energy is taken against its own cell's clean slab."], "run_times": ["a search for a fragment's poses with the learned potential PET-MAD (151 atoms): 2,082 s on 16 vCPUs (Intel Xeon).", "a search for a step's saddles with the learned potential PET-MAD (151 atoms): 2,783 s on 16 vCPUs (Intel Xeon).", "rev-vdW-DF2 search for a saddle and its ends in our DFT code, with the learned potential PET-MAD choosing the steps, 2 runs (151 atoms): 3,992 to 14,401 s each on 16 vCPUs (Intel Xeon).", "rev-vdW-DF2 relaxation of a slab in our DFT code (120 atoms): 125 s on 16 vCPUs (AMD EPYC).", "a run of our DFT code that needed more memory, 2 runs (120 to 151 atoms): 212 to 345 s each on 16 vCPUs (AMD EPYC).", "rev-vdW-DF2 single point on a slab in our DFT code, with a search for lower electronic states, 2 runs (120 to 151 atoms): 1,102 to 1,116 s each on 32 vCPUs (AMD EPYC, Intel Xeon).", "r²SCAN+rVV10 single point on a slab in our DFT code, with a search for lower electronic states, 2 runs (120 to 151 atoms): 994 to 1,447 s each on 16 vCPUs (Intel Xeon).", "optB88-vdW single point on a slab in our DFT code, with a search for lower electronic states, 2 runs (120 to 151 atoms): 303 to 323 s each on 16 vCPUs (Intel Xeon).", "RPBE single point on a slab in our DFT code, with a search for lower electronic states, 2 runs (120 to 151 atoms): 205 to 226 s each on 16 vCPUs (Intel Xeon).", "rev-vdW-DF2 single point on a slab in our DFT code, with a search for lower electronic states (120 atoms): 122 s on 16 vCPUs (AMD EPYC).", "searches for saddles and their ends with a learned potential, and not DFT (151 atoms): 28 s on one shared H100.", "rev-vdW-DF2 force constants of an adsorbate by finite differences in our DFT code, 6 runs (151 atoms): 1,263 to 2,653 s each on 16 vCPUs (AMD EPYC, Intel Xeon)."]}